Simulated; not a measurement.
{"formula": "CrNi2Ru", "space_group": "Pmmn", "property": "electric field gradients and quadrupole couplings", "method": {"name": "r²SCAN", "program": "our DFT code", "known_error": "In our tests on 74 crystals, none a known magnet or with a U, 83 quadrupole couplings lay typically 10% from the measured ones, but small ones can be far off, and in four salts with nearly degenerate d orbitals Fe's Mössbauer splittings were mostly 1.6 to 3 times too large."}, "notes": ["The gradients are for atoms at rest. Vzz is the tensor's principal value of largest size. A coupling is the size of eQVzz/h, for the isotope's tabulated quadrupole moment Q (Stone, IAEA, INDC(NDS)-0833, 2021).", "The gradient at Ni is less sure than the known error says. In our repeats of gradients over 0.3 × 10²¹ V/m² that passed our other checks, our DFT code's and VASP's sizes differed by over a quarter at 17 of 48 sites of Ni and 12 of 44 of Ir, against 4% of all others.", "The gradients are those of the magnetic state, whose order, uneven filling of the orbitals or slight distortion can give a site a gradient or an asymmetry that the structure's symmetry forbids. Where it makes a site's atoms differ, the largest is given. An NQR line leaves out the hyperfine field of that order, which would split it.", "The remaining notes are on the crystal's structure and ground state.", "r²SCAN puts the magnetic metals Cr, Fe and Co too low in energy beside many of their compounds, so one that has been made can seem unstable, most of all where that element is among its competing phases.", "r²SCAN can give a metal moments that are too large, or that the real one lacks, and can choose the wrong order."], "caution": "Some of these results are doubtful; see the notes after them.", "structure": {"origin_choice": 2, "cell": {"a": 4.136, "b": 5.085, "c": 4.478}, "sites": [["Cr", "2a", 0.25, 0.25, 0.1636], ["Ni", "4e", 0.25, 0.498, 0.6549], ["Ru", "2b", 0.25, 0.75, 0.1641]], "relaxed_in": "r²SCAN", "starting_structure": "a calculated one from the Alexandria database"}, "values": {"sites": {"Cr": {"Vzz_1e21_V_per_m2": -0.36, "asymmetry": 0.45, "Vzz_axis": "along a", "isotope": "53Cr", "quadrupole_coupling_size_MHz": 1.32, "highest_NQR_line_MHz": 0.681}, "Ni": {"Vzz_1e21_V_per_m2": 1.13, "asymmetry": 0.29, "isotope": "61Ni", "quadrupole_coupling_size_MHz": 4.43, "highest_NQR_line_MHz": 2.25}, "Ru": {"Vzz_1e21_V_per_m2": -2.93, "asymmetry": 0.78, "isotope": "101Ru", "quadrupole_coupling_size_MHz": 32.5, "highest_NQR_line_MHz": 8.93}}}, "ground_state": {"method": "r²SCAN", "program": "our DFT code", "energy_above_hull_meV_per_atom": 54, "magnetic_order": "antiferromagnetic"}, "notes_on_the_results": {"notes": ["By Löwdin's projections, Cr's d orbitals hold 5.08 electrons, and dxy + dx²−y² − (dxz + dyz)/2 − dz² is 0.00, with z along the axis of Vzz. These counts move charge from anions to cations, so they compare only between sites with like neighbours, and to about 0.03 electron. A positive imbalance makes Vzz more positive, but uneven p orbitals, which aren't counted, often outweigh it.", "At Ni and Ru, a coarser mesh of k-points may change the gradient by up to a quarter, or by 0.04 × 10²¹ V/m² where it is small.", "The remaining notes are on the crystal's structure and ground state.", "The ground state leaves out spin–orbit coupling, which is strong on Ru, and can change or remove the moments, and with them the order and any gap."]}, "run_times": {"this_property": ["Our DFT code, r²SCAN single point with electric field gradients, 2 runs (16 atoms, spin-polarised): 38 s (448 k-points) and 90 s (990 k-points) on 16 vCPUs (AMD EPYC).", "Our DFT code, r²SCAN single point (16 atoms, 448 k-points, spin-polarised): 51 s on 16 vCPUs (AMD EPYC).", "Together these used 48 vCPU-minutes."]}}